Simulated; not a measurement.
{"formula": "Na2CdPuSe4", "space_group": "P2/m", "property": "band gap", "method": {"name": "HSE06, without phonons or spin–orbit coupling", "program": "dft", "known_error": "We have no test on such magnets, and in our tests on four magnetic dioxides of actinides HSE06 missed the measured gap by 0.3 eV on average."}, "notes": ["Whether the gap is direct is judged in the zone of the magnetic cell, which is twice as large as the crystal's primitive cell and folds its bands.", "Spin–orbit coupling, which is left out, splits a partly filled f shell, and may change this gap markedly.", "The remaining notes are on the crystal's structure and ground state.", "A partly filled 5f shell has several states in r²SCAN, and a calculation can end in one that is up to 0.1 eV per atom above the lowest, with another gap and another ranking of the magnetic orders.", "r²SCAN puts the filled 5f levels of plutonium too high and the empty ones too low, so the real gap may be much wider than r²SCAN's.", "r²SCAN+rVV10 can choose the wrong magnetic order, or give one to a crystal that really has none."], "caution": "The crystal's structure or ground state is in some doubt; see the notes after the results.", "structure": {"cell": {"a": 6.961, "b": 4.124, "c": 7.3, "beta": 109.34}, "sites": [["Na", "1a", 0, 0, 0], ["Na", "1e", 0.5, 0.5, 0], ["Cd", "1f", 0, 0.5, 0.5], ["Pu", "1g", 0.5, 0, 0.5], ["Se", "2m", 0.2447, 0, 0.7276], ["Se", "2n", 0.2608, 0.5, 0.2639]], "relaxed_in": "r²SCAN+rVV10", "starting_structure": "a calculated one from the Alexandria database"}, "values": {"band_gap_eV": 1.03, "gap_type": "indirect", "least_direct_gap_eV": 1.11, "band_gap_with_spin_orbit_eV": null}, "ground_state": {"method": "r²SCAN+rVV10", "program": "dft", "energy_above_hull_meV_per_atom": 27, "band_gap_eV": 0.55, "band_gap_with_spin_orbit_eV": 0.54, "magnetic_order": "antiferromagnetic"}, "notes_on_the_results": {"notes": ["HSE06 with spin–orbit coupling isn't set up here for magnets. The change that the coupling makes in r²SCAN+rVV10 would leave a gap of 1.02 eV, but what it does to this partly filled shell there needn't hold in HSE06.", "The remaining notes are on the crystal's structure and ground state.", "The ground state's moments on plutonium are the spins alone, without the orbital moments that spin–orbit coupling brings. The real moments on plutonium, and their order, may be quite different, or they may vanish."]}, "run_times": {"this_property": ["HSE06 single point with band energies, 2 runs (16 atoms, 24 k-points, bands at 7 k-points, spin-polarised): 13 to 17 min each on 16 vCPUs (Intel Xeon).", "PBEsol+U single point, 2 runs (16 atoms, 9 k-points, spin-polarised): 12 to 87 s each on 4 vCPUs (AMD EPYC).", "PBEsol+U search for the lowest filling of the orbitals (16 atoms, 9 k-points, spin-polarised, light settings): 2.4 min on 4 vCPUs (AMD EPYC).", "Together these used 8.3 vCPU-hours."]}}